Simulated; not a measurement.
{"series": "Crystals of Cr with 3 ligands bound by 2 O", "what_changes": "the ligands, or the crystal's form", "about": "These values are gathered from the members' own records, and the series may have further members that aren't given here. A pair of members is compared in the methods that have both. The methods disagree on it if two put it in opposite orders, each by more than any stated margin, and it's otherwise too close to tell if one is within that margin. Signs are counted likewise. A percentage is null where the mean size is within the margin. Agreement between methods doesn't show that they're right.", "quantities": [{"quantity": "the static energy of sublimation, in kJ/mol", "methods_and_checks": ["Plane-wave PAW DFT in VASP 6.6.1, at 520 eV, without spin–orbit coupling. rev-vdW-DF2 relaxed the crystal, with its cell and in its starting symmetry unless a mode at Γ proved clearly unstable, and the free molecule. r²SCAN-D4, r²SCAN+rVV10 and, in all but the dearest crystals, PBE0-D4 are single points on those structures. The compound is taken to stay this crystal and to evaporate whole: melting, other crystal forms, the loss of a ligand and decomposition weren't calculated, so a value doesn't show that it can be sublimed. In a check against measurements, rev-vdW-DF2 met our marks for enthalpies and temperatures, but missed our mark for changes between like compounds. They're mostly halides, carbonyls, cyclopentadienyls and β-diketonates, with no amide or alkoxide. Some vibrations, single points and gases' shapes were redone after its first scores. On 69 measured crystals the enthalpy's mean error was 13% in rev-vdW-DF2, 13% in r²SCAN-D4, 19% in r²SCAN+rVV10 and 11% in PBE0-D4, with biases of +8%, +3%, +17% and +3%. Part of that is the measurements', as two of one compound differ by 13% on average, in the 39 that have several. In rev-vdW-DF2 the change between 92 like pairs was off by 14 kJ/mol (81% of its mean size), with the right sign in 40 of the 53 changes of 10 kJ/mol or more. On 29, the kelvins at which a measured pressure is reached were off by 8%, 12%, 8% and 12%, in that order of methods, and the pressures by a mean 1.0, 1.6, 1.0 and 1.7 powers of ten. For the 16 metal-organics, hypothetical packings included, log10 of the calculated pressure over the measured one averaged +1.2, +1.9, +0.1 and +2.4, and 9 M(acac)3's entropies of sublimation were 12 to 20% too high, which r²SCAN+rVV10's high enthalpies offset. Hypothetical packings were off by 24% in 25 enthalpies and 15% in 6 temperatures, in rev-vdW-DF2. The worst temperature, ZrBr4's, was off by -44%."], "members": [{"member": "Cr(acac)3 (acac is CC(=O)C=C(C)[O-]) in P2_1/c, COD 2016084", "rev-vdW-DF2": 142.8, "r²SCAN-D4": 136.0, "r²SCAN+rVV10": 151.4, "PBE0-D4": 131.3}, {"member": "Cr(C5H7O3)3 (C5H7O3 is COC(=O)C=C(C)[O-]) in P-1, hypothetical, packed as its analogue in COD 2224525", "note": "Free Cr(C5H7O3)3 has 2 modes under 15 cm⁻¹ in size. Unless it's only a group's turning, such a mode swings too far in the harmonic model, and each may overstate the pressure two to four times.", "rev-vdW-DF2": 143.4, "r²SCAN-D4": 134.7, "r²SCAN+rVV10": 150.7, "PBE0-D4": 131.3}, {"member": "Cr(C7H9O2)3 (C7H9O2 is CC(=O)C1=C([O-])CCC1) in P2_1/c, hypothetical, packed as its analogue in COD 2234989", "rev-vdW-DF2": 189.3, "r²SCAN-D4": 175.1, "r²SCAN+rVV10": 197.9, "PBE0-D4": 168.1}, {"member": "Cr(C9H15O2)3 (C9H15O2 is CCCCC(C(C)=O)=C(C)[O-]) in P-1, hypothetical, packed as its analogue in COD 4345632", "rev-vdW-DF2": 201.8, "r²SCAN-D4": 182.3, "r²SCAN+rVV10": 209.3, "PBE0-D4": 170.5}, {"member": "Cr(C8H13O3)3 (C8H13O3 is CC([O-])=CC(=O)OC(C)(C)C) in P2_1/c, hypothetical, packed as its analogue in COD 2011456", "rev-vdW-DF2": 161.9, "r²SCAN-D4": 144.6, "r²SCAN+rVV10": 169.5, "PBE0-D4": 136.4}, {"member": "Cr(thd)3 (thd is CC(C)(C)C(=O)C=C([O-])C(C)(C)C) in C2/c, hypothetical, packed as its analogue in COD 4110801", "rev-vdW-DF2": 150.3, "r²SCAN-D4": 130.7, "r²SCAN+rVV10": 155.6}, {"member": "Cr(hfac)3 (hfac is FC(F)(F)C(=O)C=C([O-])C(F)(F)F) in P2_1/c, COD 4318157", "rev-vdW-DF2": 121.6, "r²SCAN-D4": 125.6, "r²SCAN+rVV10": 155.5, "PBE0-D4": 106.1}], "agreement": {"margin": 2.0, "all methods": {"on_each_member's_sign": {"agree": 7, "disagree": 0}, "on_each_pair's_order": {"agree": 15, "disagree": 4, "too_close_to_tell": 2}}, "r²SCAN-D4 against rev-vdW-DF2": {"on_each_member's_sign": {"agree": 7, "disagree": 0}, "on_each_pair's_order": {"agree": 18, "disagree": 2, "too_close_to_tell": 1}, "mean_difference": -11.7, "mean_absolute_difference_as_percent_of_the_mean_size": 8.1, "mean_absolute_difference_in_changes_between_members_as_percent_of_their_mean_size": 29.8}, "r²SCAN+rVV10 against rev-vdW-DF2": {"on_each_member's_sign": {"agree": 7, "disagree": 0}, "on_each_pair's_order": {"agree": 17, "disagree": 2, "too_close_to_tell": 2}, "mean_difference": 11.3, "mean_absolute_difference_as_percent_of_the_mean_size": 7.1, "mean_absolute_difference_in_changes_between_members_as_percent_of_their_mean_size": 25.4}, "PBE0-D4 against rev-vdW-DF2": {"on_each_member's_sign": {"agree": 6, "disagree": 0}, "on_each_pair's_order": {"agree": 14, "disagree": 0, "too_close_to_tell": 1}, "mean_difference": -19.5, "mean_absolute_difference_as_percent_of_the_mean_size": 12.2, "mean_absolute_difference_in_changes_between_members_as_percent_of_their_mean_size": 25.9}}}, {"quantity": "the temperature at which the crystal's vapour pressure is 133 Pa, in K", "methods_and_checks": ["Plane-wave PAW DFT in VASP 6.6.1, at 520 eV, without spin–orbit coupling. rev-vdW-DF2 relaxed the crystal, with its cell and in its starting symmetry unless a mode at Γ proved clearly unstable, and the free molecule. r²SCAN-D4, r²SCAN+rVV10 and, in all but the dearest crystals, PBE0-D4 are single points on those structures. The compound is taken to stay this crystal and to evaporate whole: melting, other crystal forms, the loss of a ligand and decomposition weren't calculated, so a value doesn't show that it can be sublimed. Every method shares rev-vdW-DF2's harmonic vibrations. The crystal has no thermal expansion or disorder, which overstates the entropy of sublimation and the pressure. The gas is ideal, with one conformer and any mirror image. Above its melting point the real pressure is the liquid's, which is lower. In a check against measurements, rev-vdW-DF2 met our marks for enthalpies and temperatures, but missed our mark for changes between like compounds. They're mostly halides, carbonyls, cyclopentadienyls and β-diketonates, with no amide or alkoxide. Some vibrations, single points and gases' shapes were redone after its first scores. On 69 measured crystals the enthalpy's mean error was 13% in rev-vdW-DF2, 13% in r²SCAN-D4, 19% in r²SCAN+rVV10 and 11% in PBE0-D4, with biases of +8%, +3%, +17% and +3%. Part of that is the measurements', as two of one compound differ by 13% on average, in the 39 that have several. In rev-vdW-DF2 the change between 92 like pairs was off by 14 kJ/mol (81% of its mean size), with the right sign in 40 of the 53 changes of 10 kJ/mol or more. On 29, the kelvins at which a measured pressure is reached were off by 8%, 12%, 8% and 12%, in that order of methods, and the pressures by a mean 1.0, 1.6, 1.0 and 1.7 powers of ten. For the 16 metal-organics, hypothetical packings included, log10 of the calculated pressure over the measured one averaged +1.2, +1.9, +0.1 and +2.4, and 9 M(acac)3's entropies of sublimation were 12 to 20% too high, which r²SCAN+rVV10's high enthalpies offset. Hypothetical packings were off by 24% in 25 enthalpies and 15% in 6 temperatures, in rev-vdW-DF2. The worst temperature, ZrBr4's, was off by -44%."], "members": [{"member": "Cr(acac)3 (acac is CC(=O)C=C(C)[O-]) in P2_1/c, COD 2016084", "rev-vdW-DF2": 419.0, "r²SCAN-D4": 398.0, "r²SCAN+rVV10": 446.0, "PBE0-D4": 384.0}, {"member": "Cr(C5H7O3)3 (C5H7O3 is COC(=O)C=C(C)[O-]) in P-1, hypothetical, packed as its analogue in COD 2224525", "note": "Free Cr(C5H7O3)3 has 2 modes under 15 cm⁻¹ in size. Unless it's only a group's turning, such a mode swings too far in the harmonic model, and each may overstate the pressure two to four times.", "rev-vdW-DF2": 408.0, "r²SCAN-D4": 381.0, "r²SCAN+rVV10": 429.0, "PBE0-D4": 371.0}], "agreement": {"margin": 5.0, "all methods": {"on_each_member's_sign": {"agree": 2, "disagree": 0}, "on_each_pair's_order": {"agree": 1, "disagree": 0}}, "r²SCAN-D4 against rev-vdW-DF2": {"on_each_member's_sign": {"agree": 2, "disagree": 0}, "on_each_pair's_order": {"agree": 1, "disagree": 0}, "mean_difference": -24.0, "mean_absolute_difference_as_percent_of_the_mean_size": 5.8, "mean_absolute_difference_in_changes_between_members_as_percent_of_their_mean_size": 54.5}, "r²SCAN+rVV10 against rev-vdW-DF2": {"on_each_member's_sign": {"agree": 2, "disagree": 0}, "on_each_pair's_order": {"agree": 1, "disagree": 0}, "mean_difference": 24.0, "mean_absolute_difference_as_percent_of_the_mean_size": 5.8, "mean_absolute_difference_in_changes_between_members_as_percent_of_their_mean_size": 54.5}, "PBE0-D4 against rev-vdW-DF2": {"on_each_member's_sign": {"agree": 2, "disagree": 0}, "on_each_pair's_order": {"agree": 1, "disagree": 0}, "mean_difference": -36.0, "mean_absolute_difference_as_percent_of_the_mean_size": 8.7, "mean_absolute_difference_in_changes_between_members_as_percent_of_their_mean_size": 18.2}}}]}